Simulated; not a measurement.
{"formula": "MgNb2O6", "space_group": "Pbcn", "property": "the electronic and static permittivities, Born charges and optical vibrations at Γ", "method": {"name": "the dielectric response, starting from the crystal as relaxed in B3LYP", "program": "our DFT code", "run_in": "B3LYP", "by_quantity": ["birefringence: B3LYP, of the electrons alone, at long wavelengths; in size", "refractive index: B3LYP, of the electrons alone, at long wavelengths"], "in_general": "Perturbation theory gives the electronic permittivity and, except in most magnets, the Born charges. Where it can't take the ground state's functional, another stands in. Harmonic vibrations give the ions' part. Against measurements, r²SCAN's electronic permittivity was typically 5% off (HSE06's 2%), at worst 31% high or 66% low, and the top frequency 3%. Across 120 crystals, r²SCAN's static permittivity was typically 4% off below 20, and 21% above. Our DFT code gives the electrons' response and force constants. A repeat uses VASP. Our own scripts take slopes where runs give only forces or Berry phases, impose symmetry and sum rules, find the modes, and apply Gonze and Lee's formulas.", "caveats": ["Our DFT code calculated the response to a field and the vibrations at Γ by perturbation theory in B3LYP, for the relaxed crystal. The force constants come from a coarser k-mesh than usual, and are corrected by the change that r²SCAN shows between the two. The field's k-mesh was a little too coarse. So the response is corrected by two thirds of the change that r²SCAN shows from that mesh to a converged one, since HSE06's electronic permittivity changed by about that share in our tests.", "Those differ slightly, which adds to the error of any difference between the runs, and can by itself fail a check."]}, "values": {"electronic_permittivity": 4.28, "static_permittivity": 22.7, "refractive_index": 2.069, "birefringence": 0.174, "lowest_optical_vibration_at_Γ_in_cm⁻¹": 72, "highest_vibration_at_Γ_without_the_longitudinal_shift_in_cm⁻¹": 910, "highest_vibration_at_Γ_with_the_longitudinal_shift_in_cm⁻¹": 910}, "structure": {"cell": {"a": 14.268, "b": 5.776, "c": 5.064}, "sites": [["Mg", "4c", 0, 0.1646, 0.25], ["Nb", "8d", 0.1599, 0.3181, 0.7446], ["O", "8d", 0.0793, 0.1189, 0.5915], ["O", "8d", 0.0966, 0.3943, 0.0671], ["O", "8d", 0.2445, 0.3719, 0.4156]], "relaxed_in": "B3LYP", "starting_structure": "a measured one from the Crystallography Open Database"}, "notes_on_the_results": {"notes": ["Our DFT code calculated the response to a field and the vibrations at Γ by perturbation theory in B3LYP, for the relaxed crystal. The force constants come from a coarser k-mesh than usual, and are corrected by the change that r²SCAN shows between the two. The field's k-mesh was a little too coarse. So the response is corrected by two thirds of the change that r²SCAN shows from that mesh to a converged one, since HSE06's electronic permittivity changed by about that share in our tests. Uncorrected, its mean is 4.27.", "Electronic permittivity ε∞, with the ions held: 3.98 along a, 4.15 along b and 4.71 along c, with a mean of 4.28. Well below the gap and above the vibrations, the mean gives a refractive index of 2.069, and the birefringence is 0.174.", "Born charges in e, as means over directions: Mg +2.74 (principal values +2.33, +2.44 and +3.47), Nb +5.78 (principal values +4.62, +5.78 and +6.95), O1 −2.16 (principal values −3.86, −1.37 and −1.26), O2 −2.47 (principal values −4.09, −2.11 and −1.19), O3 −2.53 (principal values −4.33, −2.36 and −0.89).", "Static permittivity, with the ions free and the cell held: 15.0 along a, 20.9 along b and 32.1 along c, with a mean of 22.7. Of the 18.4 that the ions add to the mean, 2.37 comes from the vibration at 224 cm⁻¹ (kinetic energy 67% O, 18% Nb and 15% Mg), 2.32 from that at 230 cm⁻¹ (83% O and 14% Mg) and 2.05 from that at 255 cm⁻¹ (50% Mg and 45% O). The lowest vibration that adds 0.1 or more is at 132 cm⁻¹ (86% Nb), and adds 0.93. The polar vibrations' mean frequency, weighted by what each adds and taken over inverse squares, is 234 cm⁻¹.", "Optical vibrations at Γ, without the longitudinal shift, run from 72 to 910 cm⁻¹, and number 105. The lowest one's kinetic energy is 75% Nb and 25% O, and the highest one's 86% O and 13% Nb. With the field that a long polar wave brings, the polar vibrations reach 906 cm⁻¹ at most, so the highest frequency is still the 910 of one that isn't polar."]}, "run_times": {"this_calculation": ["Our DFT code, B3LYP DFPT Γ-point phonons with their ground state (36 atoms, 12 k-points): 38 min on 32 vCPUs (Intel Xeon).", "Our DFT code, r²SCAN DFPT Γ-point phonons with their ground state, 2 runs (36 atoms): 1.7 min (24 k-points) and 2.4 min (12 k-points) on 16 vCPUs (Intel Xeon).", "Our DFT code, B3LYP single point (36 atoms, 9 k-points): 13 s on 16 vCPUs (AMD EPYC).", "Our DFT code, B3LYP DFPT permittivity and Born charges with their ground state (36 atoms, 9 k-points): 16 min on 16 vCPUs (Intel Xeon).", "Our DFT code, r²SCAN DFPT permittivity and Born charges with their ground state (36 atoms, 9 k-points): 85 s on 16 vCPUs (AMD EPYC).", "Our DFT code, r²SCAN DFPT permittivity and Born charges with their ground state (36 atoms, 24 k-points, further k-points of its own for the field's response): 27 s on 16 vCPUs (Intel Xeon).", "Together these used 26 vCPU-hours."]}}